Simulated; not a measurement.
{"series": "A molecule breaks one of a surface atom's bonds (the proton's relay: none; the surface: Si₀.₅Ge₀.₅(100)-(2×1), with one F on each dimer atom; the site: 5; the bond: to *Si (a back bond); the atom's end groups: F₂; the atom's bonds to the solid: 2; the earlier steps: 1 × F₂)", "what_changes": "the etchant", "about": "These values are gathered from the members' own records, and the series may have further members that aren't given here. A pair of members is compared in the methods that have both. The methods disagree on it if two put it in opposite orders, each by more than any stated margin, and it's otherwise too close to tell if one is within that margin. Signs are counted likewise. A percentage is null where the mean size is within the margin. Agreement between methods doesn't show that they're right.", "quantities": [{"quantity": "the reaction energy, in eV", "methods_and_checks": [{"for": ["F₂"], "about": "Plane-wave PAW DFT on slabs in VASP 6.6.1, with no zero-point terms. A learned potential proposed the structures, r²SCAN+rVV10 converged them, and any other method is a single point on those. Where 17 saddles from the same search were set against experiments, mostly for small molecules on silicon and metals, r²SCAN+rVV10's energy from the gas was off by 0.38 eV on average (70% of their mean size), and too low in 16. Against seven measured activation energies of eliminations from silanes, halodisilanes and germanes in the gas, r²SCAN+rVV10 with zero-point terms was off by 0.18 eV on average (8%), and missed our mark on the changes between like reactions (0.28 eV off, or about 100% of their mean size). On those molecules ωB97M-V (7%) and CCSD(T) (5%) met our marks. The highest step of one atom's removal didn't predict the measured activation energies of eight whole etches of Si and SiO₂, and missed our mark. Three of those, all by halogens or their atoms, had a stage for which no path to a stable product was found, and the other five were off by 0.8 eV on average (about 80%). These checks, and any counts of repeated searches, are from calculations in our DFT code, another code. The quickest 26 of 28 steps that were searched afresh in both codes had the same sort of outcome, though in one a search found only a part of the path. Their r²SCAN+rVV10 barriers and other energies differed by a mean 0.018 eV (under 2%), and by at most 0.05 eV but for two reaction energies (0.13 and 0.28 eV), whose searches probably found different products. The other 2 weren't compared. RPBE has no dispersion term, so can put a state that dispersion binds, as it does a large adsorbed molecule, far too high. The methods' agreement is therefore also counted without it."}, {"for": ["HF"], "about": "Plane-wave PAW DFT on slabs in VASP 6.6.1, with no zero-point terms. A learned potential proposed the structures, r²SCAN+rVV10 converged them, and any other method is a single point on those. Where 17 saddles from the same search were set against experiments, mostly for small molecules on silicon and metals, r²SCAN+rVV10's energy from the gas was off by 0.38 eV on average (70% of their mean size), and too low in 16. Against seven measured activation energies of eliminations from silanes, halodisilanes and germanes in the gas, r²SCAN+rVV10 with zero-point terms was off by 0.18 eV on average (8%), and missed our mark on the changes between like reactions (0.28 eV off, or about 100% of their mean size). On those molecules ωB97M-V (7%) and CCSD(T) (5%) met our marks. The highest step of one atom's removal didn't predict the measured activation energies of eight whole etches of Si and SiO₂, and missed our mark. Three of those, all by halogens or their atoms, had a stage for which no path to a stable product was found, and the other five were off by 0.8 eV on average (about 80%). These checks, and any counts of repeated searches, are from calculations in our DFT code, another code. The quickest 26 of 28 steps that were searched afresh in both codes had the same sort of outcome, though in one a search found only a part of the path. Their r²SCAN+rVV10 barriers and other energies differed by a mean 0.018 eV (under 2%), and by at most 0.05 eV but for two reaction energies (0.13 and 0.28 eV), whose searches probably found different products. The other 2 weren't compared. RPBE has no dispersion term, so can put a state that dispersion binds, as it does a large adsorbed molecule, far too high. The methods' agreement is therefore also counted without it. A value “on a cluster” is a hybrid's on the slab, corrected to the named method on a cluster that is cut from it, and so isn't independent of that hybrid's."}], "members": [{"member": "F₂", "note": "Its own record lists a doubt. A search for the etchant's first reaction there has a record of its own. It's to the lowest product found.", "r²SCAN+rVV10": -6.83, "HSE06-D3(BJ)": -6.53, "rev-vdW-DF2": -6.43, "RPBE": -5.83}, {"member": "HF", "note": "Its own record lists a doubt.", "r²SCAN+rVV10": -0.26, "CCSD(T) on a cluster": -0.14, "HSE06-D3(BJ)": -0.04, "rev-vdW-DF2": -0.17, "RPBE": 0.14, "ωB97M-V on a cluster": -0.21}], "agreement": {"margin": 0.03, "all methods but RPBE and CCSD(T) on a cluster and ωB97M-V on a cluster": {"on_each_member's_sign": {"agree": 2, "disagree": 0}, "on_each_pair's_order": {"agree": 1, "disagree": 0}}, "all methods": {"on_each_member's_sign": {"agree": 1, "disagree": 1}, "on_each_pair's_order": {"agree": 1, "disagree": 0}}, "HSE06-D3(BJ) against r²SCAN+rVV10": {"on_each_member's_sign": {"agree": 2, "disagree": 0}, "on_each_pair's_order": {"agree": 1, "disagree": 0}, "mean_difference": 0.26, "mean_absolute_difference_as_percent_of_the_mean_size": 7.3, "mean_absolute_difference_in_changes_between_members_as_percent_of_their_mean_size": 1.2}, "rev-vdW-DF2 against r²SCAN+rVV10": {"on_each_member's_sign": {"agree": 2, "disagree": 0}, "on_each_pair's_order": {"agree": 1, "disagree": 0}, "mean_difference": 0.245, "mean_absolute_difference_as_percent_of_the_mean_size": 6.9, "mean_absolute_difference_in_changes_between_members_as_percent_of_their_mean_size": 4.7}, "RPBE against r²SCAN+rVV10": {"on_each_member's_sign": {"agree": 1, "disagree": 1}, "on_each_pair's_order": {"agree": 1, "disagree": 0}, "mean_difference": 0.7, "mean_absolute_difference_as_percent_of_the_mean_size": 19.7, "mean_absolute_difference_in_changes_between_members_as_percent_of_their_mean_size": 9.1}}}]}